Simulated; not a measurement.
{"formula": "La3Y2Ir2", "space_group": "C2/m", "property": "relaxed structure and formation energy", "method": {"name": "r²SCAN", "program": "our DFT code", "known_error": "On alloys and other crystals with few anions or none in our tests, it missed measured formation enthalpies by 0.05 eV per atom and volumes by 1.5% on average. Its competing phases and elements may have used any of our builds. Put on one zero, their energies agreed within 0.13 meV per atom in nine of ten, but about one magnetic run in fifty ended in another state."}, "notes": ["The values with spin–orbit coupling rest on a further run, with no atom moved. All the others leave it out. In our tests on six compounds, our DFT code and VASP differed by 0.01 eV per atom on average in the coupling's effect on the formation energy.", "The hull is built from a list of measured and predicted phases of these elements, in the same method. Most of those were relaxed by a learned potential and then loosely by DFT, which in a few left the potential's cell as it was.", "In our tests the cohesive energies of 22 transition metals missed by 0.4 eV per atom on average, and a compound carries its elements' errors in proportion.", "The states at the Fermi level are averaged over about 0.1 eV.", "A label such as La1 counts that element's sites, in the structure's order.", "The formation energy is relative to double hcp La, hcp Y (ferromagnetic in r²SCAN, unlike the real metal; the moments lower that metal by about 40 meV per Y atom) and fcc Ir.", "Our list of phases has no other structure of this formula, so none was compared."], "structure": {"cell": {"a": 12.491, "b": 3.965, "c": 9.164, "beta": 115.52}, "sites": [["La", "2a", 0, 0, 0], ["La", "4i", 0.1138, 0, 0.4235], ["Y", "4i", 0.3213, 0, 0.1867], ["Ir", "4i", 0.3151, 0, 0.755]], "relaxed_in": "r²SCAN", "before_relaxation": {"source": "a calculated one from the Alexandria database", "space_group": "C2/m", "cell": {"a": 12.457, "b": 3.983, "c": 9.089, "beta": 115.41}, "sites": [["La", "2a", 0, 0, 0], ["La", "4i", 0.1142, 0, 0.426], ["Y", "4i", 0.3242, 0, 0.1853], ["Ir", "4i", 0.316, 0, 0.758]]}}, "values": {"formation_energy_eV_per_atom": -0.581, "energy_above_hull_meV_per_atom": 57, "cohesive_energy_eV_per_atom": 5.48, "band_gap_eV": 0.0, "states_at_fermi_level_per_eV_per_atom": 0.83, "unenhanced_sommerfeld_coefficient_mJ_per_K2_per_mol_of_atoms": 1.96, "density_g_per_cm3": 7.94, "volume_Å3_per_atom": 29.26, "magnetic_order": "none", "formation_energy_with_spin_orbit_eV_per_atom": -0.567, "band_gap_with_spin_orbit_eV": 0.0, "states_at_fermi_level_with_spin_orbit_per_eV_per_atom": 0.82, "dimensions_of_bonding": 3, "is_polar": false, "nearest_neighbours_Å": {"Y–Ir": 2.81, "La–Ir": 2.94}, "neighbours": {"La1": "4 Ir at 3.14 Å, 4 La (2 at 3.51 and 2 at 3.97 Å) and 6 Y (2 at 3.62 and 4 at 3.89 Å)", "La2": "3 Ir (2 at 2.94 and 1 at 2.99 Å), 6 La at 3.51 to 3.97 Å and 4 Y (2 at 3.85 and 2 at 3.89 Å)", "Y": "2 Ir at 2.81 Å (90° apart), 7 La (1 at 3.62, 2 at 3.85 and 4 at 3.89 Å) and 2 Y at 3.68 Å", "Ir": "2 Y at 2.81 Å and 5 La (2 at 2.94, 1 at 2.99 and 2 at 3.14 Å)"}, "shortest_distances_of_other_pairs_Å": {"Ir–Ir": 3.97}, "lowest_mixture_of_other_formulas": [{"formula": "La5Ir2", "space_group": "C2/c", "share_of_atoms": 0.6, "formation_energy_eV_per_atom": -0.608, "structure_is_from": "the Materials Project"}, {"formula": "Y5Ir2", "space_group": "C2/c", "share_of_atoms": 0.4, "formation_energy_eV_per_atom": -0.685, "structure_is_from": "the Materials Project"}], "energy_above_that_mixture_meV_per_atom": 57}, "notes_on_the_results": {"notes": ["DFT reaches this structure both by itself and after a learned potential has taken the relaxation's first steps. No distortion of lower symmetry was looked for, except any that an order of spins or orbitals brings, so the crystal may be unstable against one.", "No lower state came from starting with parallel or opposed spins."]}, "run_times": {"relaxation_and_ground_state": ["The learned potential PET-MAD, first guess at the structure, which DFT may not use (7 atoms): 11 s on 4 vCPUs (AMD EPYC).", "Our DFT code, r²SCAN single point, 16 runs (7 atoms): from 12 s (144 k-points, light settings) to 36 s (144 k-points, spin-polarised, light settings) on 4 vCPUs (AMD EPYC), summing to 6.6 min.", "Our DFT code, r²SCAN single point, 4 runs: from 10 s (7 atoms, 432 k-points) to 29 s (14 atoms, 96 k-points, spin-polarised, light settings) on 16 vCPUs (AMD EPYC), summing to 91 s.", "Our DFT code, r²SCAN relaxation, 3 runs (7 atoms): from 12 s (200 k-points, 3 steps) to 42 s (225 k-points, spin-polarised, 9 steps) on 16 vCPUs (AMD EPYC), summing to 89 s.", "Our DFT code, r²SCAN relaxation (7 atoms, 80 k-points, 4 steps): 18 s on 4 vCPUs (AMD EPYC).", "Our DFT code, r²SCAN single point with band energies (7 atoms, 240 k-points, bands at 314 k-points): 11 s on 16 vCPUs (AMD EPYC).", "Our DFT code, r²SCAN single point with density of states (7 atoms, 108 k-points, 864-point k-mesh for the density of states): 10 s on 16 vCPUs (AMD EPYC).", "Our DFT code, r²SCAN+SOC single point with density of states (7 atoms, 108 k-points, 864-point k-mesh for the density of states): 30 s on 16 vCPUs (AMD EPYC).", "Together these used 90 vCPU-minutes."]}}